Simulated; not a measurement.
{"material": "Ca₅Au₂ on ZnO(10-10)", "family": "contacts to zinc oxide and gallium oxide", "design": {"semiconductor": "ZnO", "face": "(10-10)", "contact": "Ca5Au2"}, "name": "Ca₅Au₂ on ZnO(10-10)", "semiconductor": "ZnO", "semiconductor_face": "(10-10)", "contact": "Ca5Au2", "contact_structure": "relaxed from COD 1510371", "contact_space_group": "C2/c", "spin": "none, so any magnetic order is left out", "terminating_element": null, "segregated_element": null, "method": "Periodic cells of alternating semiconductor and contact, each with two interfaces and its own orientation of the contact, which takes the strain. The learned potential PET-MAD chose each cell's endings and arrangement. Our DFT code then relaxed all but the semiconductor's middle in r²SCAN (PAW, 480 eV). A barrier joins r²SCAN's Fermi level to the bulk's HSE06 band edges through the electrostatic potential in that middle, with spin–orbit coupling in the valence edge. It and the interface energy are means of the cell's two interfaces. The interface energy is against the bulk semiconductor and the strained contact, whose strain energy is the learned potential's, at the chemical potentials given, which are in the middle of any range that is left free, and against the pure element for any added atoms. That with no reservoir has each cell at the potentials that favour it least, of those that the two crystals allow. A relaxation has settled once its forces are under 0.12 eV/Å and the next step promises under 0.03 eV, or once they are under 0.35 eV/Å and two steps have gained under 0.03 eV.", "check_against_measurements": {"summary": "This method failed its comparison with measurements on such contacts. Against published electron barriers of 28 contacts on ZnO and β-Ga₂O₃, it was 0.57 eV off (root mean square), and 0.28 eV too low on average. The difference between two contacts was 0.75 eV off, which is worse than the 0.25 eV of predicting none, as it makes barriers vary with the metal far more than measured ones do. Compounds and interface energies are unchecked. That comparison came before the search was made to favour stoichiometric faces, and a rerun of most of its cases was still worse than predicting none. The calculated gaps of ZnO and β-Ga₂O₃ are only 2.50 and 4.19 eV, against a measured 3.35 (as quoted in Allen's thesis, University of Canterbury, 2008) and 4.88 (as quoted by Mock et al., Physical Review B 96, 245205, 2017), so hole barriers are probably too low. So these values are this method's, and aren't known to be a real contact's.", "properties": {}}, "notes": ["every interface is clean and at 0 K; the search lets the outer 3 to 4 Å of each crystal mix, which for a reactive metal can take up most or all of the contact, as that may be only 11 Å thick", "the search is short and can miss the lowest arrangement, and the barriers have no image lowering or band bending", "the k-mesh is shifted to leave out the zone's centre, so states at a band's very edge aren't sampled; a negative barrier means that the Fermi level lies in the band, and its size is rough", "VASP supplied the band edges' small steps from the k-mesh to the true extrema, and the spin–orbit shift", "in choosing the cells, any more or less O than a stoichiometric face has was priced at whichever end of the semiconductor's range of chemical potentials favours it least"], "caution": "Some of these results are doubtful; see the notes after them.", "electron_barrier_eV": -0.11, "hole_barrier_eV": 2.61, "hse06_band_gap_eV": 2.5, "interface_energy_J_per_m2": -2.81, "interface_energy_with_no_reservoir_J_per_m2": -2.04, "values_are": "means over the cells", "cells_without_a_result": 0, "barrier_standard_error_eV": 0.27, "barrier_standard_error_is": "from the 0.27 eV by which such a contact's cells usually scatter", "chemical_potentials_against_the_elements_eV": {"Zn": -1.64, "O": -1.64, "Ca": -0.4, "Au": -1.0}, "cells": [{"contact_face": "(20-1)", "contact_strains_percent": [-1.7, -6.1], "area_angstrom2": 67.7, "formula": "Au10Ca29O73Zn70", "electron_barrier_eV": -0.11, "hole_barrier_eV": 2.61, "interface_energy_J_per_m2": -2.81, "k_mesh": [4, 4, 1], "largest_force_eV_per_angstrom": 0.064, "relaxation_settled": true, "thickest_mixed_layer_angstrom": 5.8, "contact_atoms": 39, "contact_atoms_over_3.6_angstrom_from_the_semiconductors": 12, "structure_from_the_learned_potential": {"lattice_angstrom": [[-6.478, 0.0, 0.0], [-3.239, -10.451, 0.0], [2.071, -2.592, 41.699]], "species": ["Ca", "Ca", "O", "Ca", "Au", "Ca", "Au", "Zn", "Ca", "O", "O", "Ca", "Zn", "Zn", "Ca", "O", "O", "O", "Ca", "Zn", "Zn", "O", "O", "O", "O", "Zn", "Zn", "Zn", "O", "O", "Zn", "O", "Zn", "Zn", "Zn", "Zn", "O", "O", "O", "Zn", "Zn", "Zn", "O", "O", "O", "O", "O", "Zn", "Zn", "Zn", "Zn", "Zn", "O", "Zn", "O", "Zn", "O", "Zn", "O", "Zn", "O", "Zn", "O", "Zn", "O", "Zn", "O", "Zn", "O", "Zn", "O", "Zn", "O", "Zn", "O", "Zn", "O", "Zn", "O", "Zn", "O", "Zn", "O", "Zn", "O", "Zn", "O", "Zn", "O", "Zn", "O", "Zn", "O", "Zn", "O", "Zn", "O", "Zn", "O", "Zn", "O", "Zn", "O", "Zn", "O", "Zn", "O", "Zn", "O", "Zn", "O", "Zn", "O", "Zn", "O", "Zn", "Zn", "Zn", "Zn", "O", "O", "O", "O", "Zn", "O", "Zn", "O", "O", "Zn", "Zn", "O", "Zn", "Zn", "O", "Zn", "O", "Zn", "O", "O", "Zn", "Zn", "O", "O", "O", "O", "Zn", "Ca", "Ca", "Ca", "O", "O", "Ca", "Ca", "Zn", "O", "Ca", "Au", "Zn", "O", "Ca", "Ca", "Au", "Ca", "Zn", "Au", "Ca", "Ca", "Au", "Ca", "Ca", "Ca", "Au", "Ca", "Ca", "Au", "Ca", "Ca", "Ca", "Au", "Ca", "Ca", "Au"], "cartesian_positions_angstrom": [[-5.171, -5.77, -16.565], [-5.077, -9.714, -16.348], [-5.72, -3.795, -15.94], [-8.06, -7.837, -15.85], [-5.288, -0.214, -16.015], [-3.841, -2.832, -15.088], [-5.151, -7.57, -14.286], [-3.068, -6.047, -14.252], [-7.036, -3.907, -14.1], [-1.915, -2.151, -13.967], [-5.171, -2.618, -13.222], [-6.592, -0.802, -13.243], [-7.225, -6.613, -12.965], [-6.565, -9.099, -12.766], [-3.204, -1.597, -12.158], [-8.097, -10.126, -12.061], [-4.978, -10.084, -12.026], [-6.882, -4.901, -11.976], [-3.32, -8.377, -11.748], [-5.629, -3.506, -11.567], [-7.928, -5.408, -10.3], [-4.856, -2.191, -10.308], [-1.719, -2.003, -10.298], [-8.133, -7.382, -10.278], [-4.769, -7.426, -10.169], [-4.718, -0.033, -10.077], [-1.847, -0.0, -10.026], [-4.842, -5.579, -9.816], [-3.13, -4.756, -9.399], [-3.254, -9.882, -9.384], [-6.49, -8.172, -9.396], [-6.409, -4.605, -9.267], [-6.617, -2.588, -9.283], [-3.224, -2.788, -9.278], [-3.141, -7.897, -9.052], [-3.266, 0.003, -7.678], [-6.479, -7.271, -7.562], [-3.252, -2.005, -7.497], [-6.492, -1.985, -7.459], [-6.492, -0.018, -7.426], [-6.479, -5.287, -7.389], [-3.194, -5.234, -7.395], [-3.228, -7.206, -7.305], [-4.916, -9.86, -6.594], [-8.073, -9.86, -6.584], [-4.84, -4.609, -6.546], [-1.595, -4.582, -6.518], [-4.867, -2.621, -6.526], [-1.64, -2.596, -6.506], [-4.911, -7.88, -6.507], [-8.03, -7.885, -6.487], [-1.62, -5.223, -4.631], [-8.088, -7.201, -4.67], [-4.856, -5.224, -4.646], [-4.866, -7.205, -4.679], [-8.091, -10.452, -4.663], [-4.859, -1.979, -4.683], [-4.865, -10.438, -4.668], [-1.62, -1.965, -4.668], [-3.239, -7.831, -3.74], [-3.239, -9.811, -3.74], [-6.478, -7.831, -3.74], [-6.478, -9.811, -3.74], [-6.478, -2.605, -3.74], [-6.478, -4.585, -3.74], [-3.239, -2.605, -3.74], [-3.239, -4.585, -3.74], [-6.478, -5.218, -1.87], [-6.478, -7.198, -1.87], [-3.239, -5.218, -1.87], [-3.239, -7.198, -1.87], [-6.478, -10.444, -1.87], [-3.239, -1.973, -1.87], [-3.239, -10.444, -1.87], [-6.478, -1.973, -1.87], [-8.097, -7.831, -0.935], [-8.097, -9.811, -0.935], [-4.858, -7.831, -0.935], [-4.858, -9.811, -0.935], [-4.858, -2.605, -0.935], [-4.858, -4.585, -0.935], [-1.619, -2.605, -0.935], [-1.619, -4.585, -0.935], [-4.858, -5.218, 0.935], [-4.858, -7.198, 0.935], [-1.619, -5.218, 0.935], [-8.097, -7.198, 0.935], [-4.858, -10.444, 0.935], [-1.619, -1.973, 0.935], [-8.097, -10.444, 0.935], [-4.858, -1.973, 0.935], [-6.478, -7.831, 1.87], [-6.478, -9.811, 1.87], [-3.239, -7.831, 1.87], [-3.239, -9.811, 1.87], [-3.239, -2.605, 1.87], [-3.239, -4.585, 1.87], [-6.478, -2.605, 1.87], [-6.478, -4.585, 1.87], [-3.239, -5.218, 3.74], [-3.239, -7.198, 3.74], [-6.478, -5.218, 3.74], [-6.478, -7.198, 3.74], [-3.239, -10.444, 3.74], [-6.478, -1.973, 3.74], [-6.478, -10.444, 3.74], [-3.239, -1.973, 3.74], [-4.857, -7.834, 4.648], [-4.859, -9.816, 4.675], [-8.098, -7.823, 4.666], [-8.095, -9.807, 4.671], [-1.618, -2.621, 4.634], [-1.618, -4.599, 4.704], [-4.86, -2.615, 4.633], [-4.86, -4.59, 4.693], [-1.628, -0.014, 6.509], [-4.845, -0.006, 6.504], [-4.883, -5.239, 6.537], [-8.087, -5.245, 6.556], [-4.864, -7.212, 6.53], [-1.609, -1.996, 6.523], [-4.859, -1.989, 6.522], [-8.102, -7.223, 6.568], [-3.237, -2.656, 7.376], [-3.234, -9.817, 7.428], [-6.47, -2.635, 7.413], [-3.249, -4.634, 7.507], [-6.477, -9.839, 7.477], [-3.262, -7.827, 7.474], [-6.466, -7.848, 7.468], [-6.482, -4.612, 7.557], [-3.224, -10.349, 9.252], [-3.327, -5.391, 9.298], [-3.205, -2.002, 9.261], [-3.231, 0.02, 9.311], [-6.471, -1.945, 9.32], [-6.432, -5.342, 9.393], [-6.385, -7.306, 9.346], [-3.357, -7.348, 9.397], [-1.6, -2.8, 10.006], [-4.833, -2.633, 10.078], [-1.665, -4.826, 10.395], [-4.85, -4.6, 10.379], [-4.839, -10.03, 10.415], [-8.084, -10.072, 10.5], [-4.89, -7.95, 10.541], [-8.066, -7.777, 10.668], [-6.463, -0.788, 11.869], [-3.25, -4.11, 12.024], [-1.644, -2.447, 11.958], [-4.78, -2.337, 12.114], [-3.076, -0.589, 12.196], [-6.435, -3.894, 12.463], [-5.844, -6.961, 12.674], [-1.244, -0.074, 13.56], [-3.782, -8.561, 13.86], [-4.43, -5.71, 14.37], [-7.304, -8.062, 14.244], [-6.898, -3.363, 14.697], [-1.378, -1.402, 15.283], [-7.761, -5.216, 15.457], [-4.34, 0.066, 15.38], [-4.957, -3.096, 15.691], [-8.786, -8.084, 16.474], [-3.839, -5.851, 17.047], [-5.652, -8.355, 16.891], [-4.936, -0.216, 18.199], [-6.682, -2.608, 18.418], [-2.947, -7.352, 19.395], [-6.072, -5.507, 19.07], [-2.984, -3.654, 19.008], [-6.673, -8.399, 19.77], [-1.662, -0.328, 19.954], [-5.929, -2.72, 21.347], [-4.106, -5.124, 21.472], [-7.904, -9.82, 22.215], [-5.002, -7.94, 22.19], [-7.906, -6.004, 22.463], [-0.925, -0.262, 23.0], [-2.711, -2.613, 22.875], [-4.832, -5.151, 24.49], [-6.72, -7.686, 24.752]]}, "structure_relaxed_in_r2scan": {"lattice_angstrom": [[-6.478, 0.0, 0.0], [-3.239, -10.451, 0.0], [2.016, -2.747, 41.786]], "species": ["Ca", "Ca", "O", "Ca", "Au", "Ca", "Au", "Zn", "Ca", "O", "O", "Ca", "Zn", "Zn", "Ca", "O", "O", "O", "Ca", "Zn", "Zn", "O", "O", "O", "O", "Zn", "Zn", "Zn", "O", "O", "Zn", "O", "Zn", "Zn", "Zn", "Zn", "O", "O", "O", "Zn", "Zn", "Zn", "O", "O", "O", "O", "O", "Zn", "Zn", "Zn", "Zn", "Zn", "O", "Zn", "O", "Zn", "O", "Zn", "O", "Zn", "O", "Zn", "O", "Zn", "O", "Zn", "O", "Zn", "O", "Zn", "O", "Zn", "O", "Zn", "O", "Zn", "O", "Zn", "O", "Zn", "O", "Zn", "O", "Zn", "O", "Zn", "O", "Zn", "O", "Zn", "O", "Zn", "O", "Zn", "O", "Zn", "O", "Zn", "O", "Zn", "O", "Zn", "O", "Zn", "O", "Zn", "O", "Zn", "O", "Zn", "O", "Zn", "O", "Zn", "O", "Zn", "Zn", "Zn", "Zn", "O", "O", "O", "O", "Zn", "O", "Zn", "O", "O", "Zn", "Zn", "O", "Zn", "Zn", "O", "Zn", "O", "Zn", "O", "O", "Zn", "Zn", "O", "O", "O", "O", "Zn", "Ca", "Ca", "Ca", "O", "O", "Ca", "Ca", "Zn", "O", "Ca", "Au", "Zn", "O", "Ca", "Ca", "Au", "Ca", "Zn", "Au", "Ca", "Ca", "Au", "Ca", "Ca", "Ca", "Au", "Ca", "Ca", "Au", "Ca", "Ca", "Ca", "Au", "Ca", "Ca", "Au"], "cartesian_positions_angstrom": [[-5.306, -5.762, -16.512], [-5.235, -10.376, -15.029], [-5.958, -3.785, -15.963], [-8.429, -7.785, -15.618], [-5.402, -0.211, -15.741], [-4.089, -2.855, -15.103], [-5.361, -7.459, -14.134], [-3.384, -5.815, -13.941], [-7.305, -3.715, -14.139], [-2.16, -1.906, -14.023], [-5.313, -2.696, -13.213], [-6.632, -1.263, -12.078], [-7.637, -6.563, -12.977], [-6.792, -9.012, -12.681], [-3.45, -1.608, -12.127], [-8.209, -10.105, -11.911], [-5.118, -10.05, -11.971], [-7.062, -4.891, -12.184], [-3.444, -8.382, -11.764], [-5.039, -4.519, -12.474], [-7.851, -5.28, -10.397], [-4.801, -1.897, -10.202], [-1.609, -1.921, -10.322], [-8.111, -7.303, -10.283], [-4.739, -7.35, -10.124], [-4.664, 0.102, -9.934], [-1.919, 0.095, -9.971], [-4.633, -5.387, -10.28], [-2.999, -4.668, -9.361], [-3.278, -9.791, -9.36], [-6.459, -7.904, -9.402], [-6.276, -4.629, -9.344], [-6.433, -2.662, -9.356], [-3.183, -2.71, -9.319], [-3.123, -7.778, -9.074], [-3.235, 0.045, -7.65], [-6.466, -7.231, -7.506], [-3.206, -1.961, -7.487], [-6.461, -1.982, -7.492], [-6.486, -0.015, -7.469], [-6.413, -5.236, -7.489], [-3.153, -5.186, -7.452], [-3.201, -7.165, -7.283], [-4.89, -9.829, -6.578], [-8.064, -9.84, -6.583], [-4.795, -4.578, -6.549], [-1.532, -4.574, -6.528], [-4.832, -2.593, -6.556], [-1.594, -2.594, -6.537], [-4.877, -7.842, -6.514], [-8.023, -7.856, -6.483], [-1.616, -5.213, -4.667], [-8.089, -7.195, -4.644], [-4.857, -5.21, -4.678], [-4.864, -7.196, -4.659], [-8.091, -10.45, -4.684], [-4.858, -1.975, -4.681], [-4.865, -10.441, -4.684], [-1.618, -1.967, -4.67], [-3.239, -7.831, -3.74], [-3.239, -9.811, -3.74], [-6.478, -7.831, -3.74], [-6.478, -9.811, -3.74], [-6.478, -2.605, -3.74], [-6.478, -4.585, -3.74], [-3.239, -2.605, -3.74], [-3.239, -4.585, -3.74], [-6.478, -5.218, -1.87], [-6.478, -7.198, -1.87], [-3.239, -5.218, -1.87], [-3.239, -7.198, -1.87], [-6.478, -10.444, -1.87], [-3.239, -1.973, -1.87], [-3.239, -10.444, -1.87], [-6.478, -1.973, -1.87], [-8.097, -7.831, -0.935], [-8.097, -9.811, -0.935], [-4.858, -7.831, -0.935], [-4.858, -9.811, -0.935], [-4.858, -2.605, -0.935], [-4.858, -4.585, -0.935], [-1.619, -2.605, -0.935], [-1.619, -4.585, -0.935], [-4.858, -5.218, 0.935], [-4.858, -7.198, 0.935], [-1.619, -5.218, 0.935], [-8.097, -7.198, 0.935], [-4.858, -10.444, 0.935], [-1.619, -1.973, 0.935], [-8.097, -10.444, 0.935], [-4.858, -1.973, 0.935], [-6.478, -7.831, 1.87], [-6.478, -9.811, 1.87], [-3.239, -7.831, 1.87], [-3.239, -9.811, 1.87], [-3.239, -2.605, 1.87], [-3.239, -4.585, 1.87], [-6.478, -2.605, 1.87], [-6.478, -4.585, 1.87], [-3.239, -5.218, 3.74], [-3.239, -7.198, 3.74], [-6.478, -5.218, 3.74], [-6.478, -7.198, 3.74], [-3.239, -10.444, 3.74], [-6.478, -1.973, 3.74], [-6.478, -10.444, 3.74], [-3.239, -1.973, 3.74], [-4.858, -7.832, 4.666], [-4.86, -9.814, 4.664], [-8.097, -7.82, 4.686], [-8.095, -9.804, 4.66], [-1.617, -2.622, 4.648], [-1.618, -4.599, 4.693], [-4.859, -2.614, 4.646], [-4.861, -4.589, 4.68], [-1.63, -0.006, 6.517], [-4.841, 0.007, 6.512], [-4.885, -5.233, 6.541], [-8.08, -5.237, 6.566], [-4.867, -7.204, 6.529], [-1.604, -1.987, 6.516], [-4.855, -1.977, 6.514], [-8.1, -7.213, 6.57], [-3.234, -2.646, 7.39], [-3.235, -9.798, 7.408], [-6.463, -2.626, 7.427], [-3.25, -4.624, 7.479], [-6.475, -9.818, 7.467], [-3.264, -7.808, 7.503], [-6.464, -7.826, 7.511], [-6.476, -4.601, 7.542], [-3.229, -10.318, 9.244], [-3.322, -5.367, 9.299], [-3.186, -1.969, 9.24], [-3.228, 0.046, 9.321], [-6.457, -1.913, 9.297], [-6.422, -5.31, 9.425], [-6.392, -7.274, 9.371], [-3.355, -7.325, 9.406], [-1.58, -2.763, 10.012], [-4.815, -2.578, 10.089], [-1.673, -4.767, 10.325], [-4.829, -4.542, 10.341], [-4.834, -10.002, 10.409], [-8.092, -10.031, 10.444], [-4.893, -7.915, 10.583], [-8.076, -7.751, 10.716], [-6.432, -0.725, 11.874], [-3.222, -4.074, 12.02], [-1.607, -2.415, 11.948], [-4.745, -2.273, 12.089], [-3.031, -0.558, 12.244], [-6.394, -3.801, 12.565], [-5.772, -6.863, 12.724], [-1.194, -0.107, 13.599], [-3.822, -8.575, 13.933], [-4.275, -5.581, 14.346], [-7.264, -8.146, 14.14], [-6.874, -3.355, 14.76], [-1.392, -1.42, 15.307], [-7.736, -5.242, 15.47], [-4.306, 0.066, 15.421], [-4.971, -3.095, 15.805], [-8.827, -8.101, 16.495], [-3.884, -5.85, 17.065], [-5.679, -8.374, 16.946], [-4.97, -0.234, 18.241], [-6.696, -2.633, 18.536], [-2.98, -7.372, 19.369], [-6.102, -5.528, 19.143], [-3.003, -3.693, 19.074], [-6.719, -8.44, 19.819], [-1.698, -0.377, 20.018], [-5.906, -2.681, 21.457], [-4.109, -5.093, 21.562], [-7.899, -9.789, 22.31], [-4.978, -7.96, 22.197], [-7.958, -6.068, 22.499], [-0.911, -0.3, 22.934], [-2.644, -2.631, 23.28], [-4.938, -5.184, 24.518], [-6.853, -7.845, 24.638]]}}], "notes_on_the_results": {"notes": ["in cell 1 one or more of the contact's atoms have at least four O neighbours, as in their oxide, which the mixed layer's thickness can miss; the barrier is that of this reacted interface", "at electron barriers under 0.37 eV the Fermi level is inside r²SCAN's own conduction band, whose electrons may hold the barrier up", "in its cell the two crystals have mixed, so the interface isn't abrupt: the barrier there is that of the mixed layer found, and not of the contact's own crystal and face, and the interface energy includes the heat of that reaction, as far as this thin cell and short search let it go", "the search could add or remove atoms at the chemical potentials given, as if from a reservoir, and the interface energy includes what that gained; had the two crystals been their only source, with pure elements left over, the same cells would give −2.04 J/m², or less if those elements reacted in turn"]}, "run_times": ["structure search with the learned potential PET-MAD (182 atoms): 576 s on 16 vCPUs (AMD EPYC).", "r²SCAN relaxation in our DFT code (182 atoms): 773 s on 16 vCPUs (Intel Xeon).", "r²SCAN single point in our DFT code (182 atoms): 2,362 s on 16 vCPUs (Intel Xeon)."]}